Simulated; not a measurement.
{"formula": "Na3Ac2USe6", "space_group": "C2/m", "property": "relaxed structure and formation energy", "method": {"name": "r²SCAN+rVV10", "program": "dft", "known_error": "On compounds of Pa to Cm in our tests, with or without rVV10, it missed over 50 measured formation enthalpies by 0.07 to 0.08 eV per atom and 147 volumes by 2.2% on average."}, "notes": ["A learned potential took the relaxation's first steps, and DFT finished it. No distortion of lower symmetry was looked for, except any that an order of spins or orbitals brings, so the crystal may be unstable against one.", "The values with spin–orbit coupling rest on a further run, with no atom moved and the spins started along c. All the others leave it out. With Pa to Cm we haven't tested the coupling's effect on the formation energy against measurement, and it can differ much between functionals and between programs.", "The hull is built from a list of measured and predicted phases of these elements, in the same method. Most of those were relaxed by a learned potential and then loosely by DFT, which in a few left the potential's cell as it was.", "In our tests the cohesive energies of Th to Cm missed by up to 1 eV per atom.", "A label such as Na1 counts that element's sites, in the structure's order.", "The formation energy is relative to bcc Na, fcc Ac, α-U and trigonal Se.", "Our list of phases has no other structure of this formula, so none was compared.", "A partly filled 5f shell has several states in r²SCAN, and a calculation can end in one that is up to 0.1 eV per atom above the lowest, with another gap and another ranking of the magnetic orders.", "The moments on uranium are the spins alone, without the orbital moment, which opposes the spin and is usually as large or larger. The real moments on uranium, and their order, may be quite different, or they may vanish.", "Actinium and uranium have no stable isotopes, so this crystal is radioactive.", "Its two gaps alone don't show whether spin–orbit coupling has inverted the bands.", "With spin–orbit coupling a gap in r²SCAN+rVV10 is usually too narrow, unless the bands are inverted, so it needn't be nearer the real one than the gap without.", "r²SCAN+rVV10 can choose the wrong magnetic order, or give one to a crystal that really has none."], "caution": "Some of these results are doubtful; see the notes after them.", "values": {"formation_energy_eV_per_atom": -1.843, "energy_above_hull_meV_per_atom": 10, "cohesive_energy_eV_per_atom": 4.62, "band_gap_eV": 0.3, "gap_is_direct": false, "least_direct_gap_eV": 0.33, "density_g_per_cm3": 5.9, "volume_Å3_per_atom": 28.94, "magnetic_order": "ferromagnetic", "kind_of_order_is_decided_in_this_method": false, "net_moment_μB_per_formula_unit": 3.0, "formation_energy_with_spin_orbit_eV_per_atom": -1.832, "band_gap_with_spin_orbit_eV": 0.18, "dimensions_of_bonding": 3, "is_polar": false, "nearest_neighbours_Å": {"U–Se": 2.98, "Na–Se": 3.02, "Ac–Se": 3.08}, "neighbours": {"Na1": "6 Se (2 at 3.06 and 4 at 3.16 Å) [NaSe₆ octahedron]", "Na2": "6 Se at 3.02 to 3.19 Å [NaSe₆ octahedron]", "Ac": "6 Se (3 at 3.08, 2 at 3.10 and 1 at 3.11 Å) [AcSe₆ octahedron, angles 86 to 94°]", "U": "6 Se (2 at 2.98 and 4 at 2.99 Å) [USe₆ octahedron, angles 85 to 95°]", "Se1": "1 U at 2.98 Å, 3 Na (2 at 3.04 and 1 at 3.19 Å) and 2 Ac at 3.08 Å", "Se2": "3 Na at 3.06 Å and 3 Ac (2 at 3.10 and 1 at 3.11 Å)", "Se3": "2 U at 2.99 Å, 3 Na (1 at 3.02 and 2 at 3.16 Å) and 1 Ac at 3.08 Å"}, "lowest_mixture_of_other_formulas": [{"formula": "NaAcSe2", "space_group": "R-3m", "share_of_atoms": 0.667, "formation_energy_eV_per_atom": -2.0, "structure_is_by_analogy": true}, {"formula": "NaUSe2", "space_group": "R-3m", "share_of_atoms": 0.333, "formation_energy_eV_per_atom": -1.559, "structure_is_from": "Alexandria"}], "energy_above_that_mixture_meV_per_atom": 10}, "structure": {"cell": {"a": 18.753, "b": 4.399, "c": 8.573, "beta": 100.8}, "sites": [["Na", "2a", 0, 0, 0], ["Na", "4i", 0.3345, 0, 0.6689], ["Ac", "4i", 0.3347, 0, 0.172], ["U", "2c", 0, 0, 0.5], ["Se", "4i", 0.1615, 0, 0.5743], ["Se", "4i", 0.166, 0, 0.0827], ["Se", "4i", 0.4986, 0, 0.7353]], "relaxed_in": "r²SCAN+rVV10", "before_relaxation": {"source": "a calculated one from the Alexandria database", "space_group": "C2/m", "cell": {"a": 18.987, "b": 4.405, "c": 8.699, "beta": 101.81}, "sites": [["Na", "2a", 0, 0, 0], ["Na", "4i", 0.3344, 0, 0.6676], ["Ac", "4i", 0.3351, 0, 0.1715], ["U", "2c", 0, 0, 0.5], ["Se", "4i", 0.1592, 0, 0.5762], ["Se", "4i", 0.1669, 0, 0.0821], ["Se", "4i", 0.4989, 0, 0.7279]]}}, "notes_on_the_results": {"notes": ["Through its 6 Se, Na1 shares edges with 6 Na, 4 Ac and 2 U, and corners with 2 Ac and 4 U. Through its 6 Se, Na2 shares edges with 6 Na, 4 Ac and 2 U, and corners with 5 Ac and 1 U. Through its 6 Se, Ac shares edges with 6 Na, 4 Ac and 2 U, and corners with 6 Na. Through its 6 Se, U shares edges with 6 Na, 4 Ac and 2 U, and corners with 6 Na.", "The magnetic order is undecided, since the lowest states are too close to rank with confidence.", "The band gap is indirect, from the zone-boundary point k = (1, 0, −0.5) to the zone-boundary point k = (1, 0, 0). Both edges of the gap belong to the majority spin. The least direct gap within one spin lies at the zone-boundary point k = (1, 0, 0). r²SCAN puts the filled 5f levels of uranium too high and the empty ones too low, so the real gap may be much wider than r²SCAN's. Here k is in the reciprocal axes of the conventional cell."]}, "run_times": {"relaxation_and_ground_state": ["The learned potential PET-OMat, first guess at the structure, which DFT may not use (12 atoms): 7 s on 4 vCPUs (Intel Xeon).", "r²SCAN+rVV10 single point, 2 runs (12 atoms): 55 s (60 k-points, light settings) and 3.1 min (36 k-points, spin-polarised) on 4 vCPUs (Intel Xeon).", "r²SCAN+rVV10 single point, 14 runs (spin-polarised): from 47 s (12 atoms, 120 k-points) to 13 min (48 atoms, 36 k-points) on 16 vCPUs, summing to 38 min.", "r²SCAN+rVV10 single point (48 atoms, 24 k-points, spin-polarised, light settings): 11 min on 32 vCPUs (Intel Xeon).", "r²SCAN+rVV10 relaxation, 3 runs (spin-polarised): from 4.8 min (12 atoms, 60 k-points, 6 steps) to 17 min (48 atoms, 24 k-points, 2 steps) on 16 vCPUs (Intel Xeon), summing to 27 min.", "r²SCAN+rVV10 single point with band energies, 3 runs (12 atoms, spin-polarised): from 77 s (36 k-points, bands at 12 k-points) to 3.2 min (144 k-points, bands at 29 k-points) on 16 vCPUs, summing to 6.3 min.", "r²SCAN+rVV10+SOC single point with band energies, 2 runs (12 atoms, 36 k-points): 4.8 min (bands at 12 k-points) and 25 min (with a search for the band edges over many further k-points) on 16 vCPUs (Intel Xeon).", "Together these used 33 vCPU-hours."]}}